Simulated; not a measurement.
{"formula": "Sc6PTe3S2", "space_group": "C2/m", "property": "orbital make-up of the electronic states", "method": {"name": "r²SCAN, with Löwdin's projections of the states", "program": "our DFT code", "known_error": "In our tests on 61 crystals, our DFT code and VASP agreed within 0.05 eV on a centre and 1 point on a share nine times in ten, but another choice of orbitals often changes a share by 10 to 60% of itself, and typically moves a centre by 0.1 eV, or by 0.3 for an early metal's d and 0.7 for a metal's p."}, "notes": ["Our DFT code projects the states on free atoms' orbitals, made orthogonal by Löwdin's method, and our own script averages over energy, so counts and shares are approximate.", "A shell's centre is the mean energy of the middle 80% of its filled states, over all its element's atoms, and its marks are the means around their 10% and 90% points. Its count includes its share of the bonds, so a formally empty shell has one too.", "Energies are from the Fermi level, and states are counted down to −17 eV. A shell may have gaps between its marks, so its centre is a mean and needn't be a level. Weight in a distant band can pull a mark far out, and the centre too.", "Densities of states are of both spins, and are converged to about 5%, except beside narrow peaks and in dips. Those at the Fermi level are averaged over about 0.1 eV, so beside a steep edge they take in its tail.", "The rest of the states lies in shells that aren't named, such as most elements' outer s, or in no orbital, as between the atoms. Most metals' empty p shells aren't projected on, so their neighbours' counts and shares take in part of that weight.", "The d shell of Sc is wide enough to take in part of the neighbours' states, so its weight in the filled states and at the Fermi level can be too high.", "These states are calculated without spin–orbit coupling, which would split Te 5p."], "structure": {"cell": {"a": 6.727, "b": 11.638, "c": 6.969, "beta": 108.75}, "sites": [["Sc", "4i", 0.26, 0, 0.7981], ["Sc", "8j", 0.2307, 0.1639, 0.2011], ["P", "2a", 0, 0, 0], ["Te", "2d", 0, 0.5, 0.5], ["Te", "4h", 0, 0.168, 0.5], ["S", "4g", 0, 0.3336, 0]], "relaxed_in": "r²SCAN", "starting_structure": "a calculated one from the Alexandria database"}, "values": {"filled_shells": {"Sc 3d": {"electrons_per_atom": 2.0, "centre_eV": -2.93, "lower_mark_eV": null, "upper_mark_eV": -0.2}, "P 3p": {"electrons_per_atom": 4.0, "centre_eV": -3.78, "lower_mark_eV": -5.3, "upper_mark_eV": -2.9}, "Te 5s": {"electrons_per_atom": 1.7, "centre_eV": -12.32, "lower_mark_eV": -12.9, "upper_mark_eV": -11.2}, "Te 5p": {"electrons_per_atom": 4.7, "centre_eV": -3.9, "lower_mark_eV": -5.7, "upper_mark_eV": -2.3}, "S 3p": {"electrons_per_atom": 4.8, "centre_eV": -5.57, "lower_mark_eV": -6.4, "upper_mark_eV": -4.1}}, "states_at_the_fermi_level_per_eV_per_atom": 0.41, "mean_states_per_eV_per_atom_in_ranges_from_the_fermi_level": {"−1.5 to 0 eV": 0.28, "−0.3 to 0 eV": 0.46, "0 to 0.3 eV": 0.37, "0 to 1.5 eV": 0.83}, "shares_at_the_fermi_level_percent": {"Sc 3d": 87, "Te 5p": 4, "S 3p": 1, "P 3p": 1, "the rest": 7}, "states_at_the_fermi_level_per_eV_per_atom_of_its_element": {"Sc 3d": 0.71, "P 3p": 0.037, "Te 5s": 0.005, "Te 5p": 0.069, "S 3p": 0.03}}, "ground_state": {"method": "r²SCAN", "program": "our DFT code", "energy_above_hull_meV_per_atom": 38, "magnetic_order": "none"}, "notes_on_the_results": {"notes": ["Part of Sc 3d lies far down, among the s bands, which pull its lower mark down to −8.1 eV, so that isn't given as a value.", "Within 1.5 eV of the Fermi level the density of states, per eV and atom and averaged over about 0.1 eV, is highest (1.85) at the upper end of that range. Within 1.5 eV of the Fermi level it is lowest (0.058) at the lower end of that range."]}, "run_times": {"this_property": ["Our DFT code, r²SCAN single point with density of states (12 atoms, 294 k-points, 1,440-point k-mesh for the density of states): 43 s on 16 vCPUs (AMD EPYC)."]}}